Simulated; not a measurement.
{"formula": "HfCoAs2", "space_group": "P4/nmm", "property": "magnetocrystalline anisotropy and orbital moments", "method": {"name": "r²SCAN with spin–orbit coupling, in the projected form, by second variation, summed by tetrahedra", "program": "dft", "known_error": "On 20 ferromagnetic metals in our tests, given their measured structures and orders, it had the measured easy direction for 16 and the anisotropy constant within a factor of two for 10, but another order can reverse its sign. r²SCAN has no unique form for spins that can tilt. On 60 random magnets with small cells, in the DFT code but with smearing, older PAW data and coarser k-meshes, the spin–orbit part in its multicollinear form, which we trust less, differed from the projected form's by a median of 21%, and had the other sign for 6. In the projected form, second variation came within 10% of self-consistent runs for 56 of the 58 of those that had both."}, "notes": ["With so heavy an element, second variation can be a third off a self-consistent result.", "The anisotropy is for 0 K, and includes the dipolar energy. We haven't tested the orbital moments against measurements.", "An element's sites are numbered as they come in the structure.", "The remaining notes are on the crystal's structure and ground state.", "r²SCAN puts the magnetic metals Cr, Fe and Co too low in energy beside many of their compounds, so one that has been made can seem unstable, most of all where that element is among its competing phases.", "r²SCAN can give a metal moments that are too large, or that the real one lacks, and can choose the wrong order."], "caution": "The crystal's structure or ground state is in some doubt; see the notes after the results.", "structure": {"origin_choice": 2, "cell": {"a": 3.841, "c": 8.647}, "sites": [["Hf", "2c", 0.25, 0.25, 0.2552], ["Co", "2a", 0.75, 0.25, 0], ["As", "2b", 0.75, 0.25, 0.5], ["As", "2c", 0.25, 0.25, 0.8452]], "relaxed_in": "r²SCAN", "starting_structure": "a calculated one from the Alexandria database"}, "values": {"anisotropy_constant_MJ_per_m3": 0.1, "anisotropy_energy_meV_per_magnetic_atom": 0.042, "easy_axis": "c", "direction_is_clear_of_the_k_point_error": true, "spin_magnetisation_T": 0.18, "orbital_moments_μB": {"spins along c": {"Co": 0.055, "As2": -0.003}, "spins along a": {"Co": 0.05, "As2": -0.001}}}, "ground_state": {"method": "r²SCAN", "program": "dft", "energy_above_hull_meV_per_atom": 89, "magnetic_order": "ferromagnetic", "kind_of_order_is_decided_in_this_method": false}, "notes_on_the_results": {"notes": ["Spin–orbit coupling is added to the collinear state by second variation. In r²SCAN the spin moments within atomic spheres are Co 1.01 μB.", "The easy axis is c. Spins at right angles to it, along a, cost 0.042 meV per magnetic atom more, so K = 0.105 MJ/m³, to within about 0.047 from the k-points and how they are summed.", "In meV per magnetic atom, the energy along a less that along c is made of +0.052 from spin–orbit coupling in second variation with smearing, +0.000 from removing the smearing and −0.010 from the dipolar fields between the atoms (without a sample's shape). Half the change in each element's spin–orbit energy is Hf −0.008, Co +0.029, As +0.014. That splits what two elements cause together equally between them, and would add up to the first part if second order were exact.", "Orbital moments are means over a site's atoms, projected on orthogonalised (Löwdin) atomic orbitals, in second variation, and positive where parallel to the atom's spin.", "The anisotropy field 2|K|/M would be 1.45 T and the hardness 2.00, but no field, magnetic hardness or energy product is given as a value where μ₀M is under 0.2 T.", "The dipolar part is summed over the spin density of the run without spin–orbit coupling. It leaves out each atom's field on itself, taking an atom to be all the points that lie nearest to it. With touching spheres as the atoms, it would be −0.011 meV per magnetic atom, in place of −0.010.", "In its projected form, r²SCAN sees the spin density only along the direction that is being tested, so a tilt of the spins away from that direction has no exchange field.", "The finest k-mesh has 3,456 points. The directions' energies are summed on it by tetrahedra, which have no smearing but converge more slowly with the k-mesh. The density, the spin and orbital moments and the elements' shares have a Gaussian smearing of 0.1 eV. The PAW data and the cutoff, of 561 eV, are the defaults of the DFT code.", "The remaining notes are on the crystal's structure and ground state.", "The magnetic order is undecided, since the lowest states are too close to rank with confidence."]}, "run_times": {"this_property": ["r²SCAN single point (8 atoms, 432 k-points, spin-polarised): 26 s on 4 vCPUs (Intel Xeon).", "NumPy and SciPy, dipolar sum over the spin density: 4 s on 4 vCPUs (Intel Xeon).", "r²SCAN single point with force-theorem magnetic anisotropy, continued from the converged state (8 atoms, 432 k-points, 3,456-point k-mesh for the non-self-consistent bands, spin-polarised): 2.8 min on 4 vCPUs (Intel Xeon).", "Together these used 13 vCPU-minutes."]}}